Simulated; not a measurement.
{"formula": "C18H18GeSn", "space_group": "P-1", "property": "relaxed structure and formation energy", "method": {"name": "r²SCAN+rVV10", "program": "dft", "known_error": "On molecular and organic crystals with hydrogen in our tests, none with a Hubbard U, it put 14 formation energies 0.1 eV per atom below their measured enthalpies, and made volumes 5% too small, on average. Its competing phases and elements may have used any of our builds. Put on one zero, their energies agreed within 0.13 meV per atom in nine of ten, but about one magnetic run in fifty ended in another state."}, "notes": ["The values with spin–orbit coupling rest on a further run, with no atom moved. All the others leave it out.", "The hull is built from a list of measured and predicted phases of these elements, in the same method. Most of those were relaxed by a learned potential and then loosely by DFT, which in a few left the potential's cell as it was.", "The formation energy leaves out zero-point energy, which matters with so much hydrogen.", "The cohesive energy is relative to free atoms, and not to free molecules.", "An organic compound can lie far above the hull and still keep, since its bonds change only over high barriers.", "The groups are judged by their atoms' distances, and leave out bonds to metals.", "A label such as C1 counts that element's sites, in the structure's order.", "Our list of phases has no other structure of this formula, so none was compared.", "In a crystal of molecules, the gap in r²SCAN+rVV10 was typically 35 to 45% narrower than by G₀W₀ in our tests."], "values": {"formation_energy_eV_per_atom": 0.065, "energy_above_hull_meV_per_atom": 218, "cohesive_energy_eV_per_atom": 4.89, "band_gap_eV": 4.22, "gap_is_direct": false, "least_direct_gap_eV": 4.25, "density_g_per_cm3": 1.73, "volume_Å3_per_atom": 10.72, "magnetic_order": "none", "formation_energy_with_spin_orbit_eV_per_atom": 0.065, "band_gap_with_spin_orbit_eV": 4.22, "least_direct_gap_with_spin_orbit_eV": 4.25, "covalent_groups_of_non_metals_per_formula_unit": {"C6H5": 3}, "dimensions_of_bonding": 0, "is_polar": false, "nearest_neighbours_Å": {"C–H": 1.08, "C–C": 1.39, "Ge–H": 1.52, "Sn–C": 2.14}, "neighbours": {"Sn": "3 C (1 at 2.14 and 2 at 2.15 Å) and 1 Ge at 2.60 Å [SnC₃Ge tetrahedron, angles 105 to 119°]", "Ge": "3 H (2 at 1.52 and 1 at 1.54 Å) and 1 Sn at 2.60 Å [GeH₃, with angles of 107 and 109°]", "C1, C7 and C8": "2 C at 1.40 Å (119° apart) and 1 Sn at 2.14 to 2.15 Å", "C2, C3, C4, C5, C6, C9, C10, C11, C12, C13, C14, C15, C16, C17 and C18": "1 H at 1.08 to 1.09 Å and 2 C at 1.39 to 1.40 Å (C–C–C 120 to 121°)", "H1, H2, H3, H4, H5, H6, H9, H10, H11, H12, H13, H14, H15, H17 and H18": "1 C at 1.08 to 1.09 Å", "H7, H8 and H16": "1 Ge at 1.52 to 1.54 Å"}, "lowest_mixture_of_other_formulas": [{"formula": "CH4", "space_group": "I-43m", "share_of_atoms": 0.592, "formation_energy_eV_per_atom": -0.258, "structure_is_from": "the Materials Project"}, {"formula": "C", "share_of_atoms": 0.355}, {"formula": "Ge", "share_of_atoms": 0.026}, {"formula": "Sn", "share_of_atoms": 0.026}], "energy_above_that_mixture_meV_per_atom": 218}, "structure": {"cell": {"a": 9.561, "b": 9.624, "c": 10.411, "alpha": 73.12, "beta": 64.61, "gamma": 73.88}, "sites": [["Sn", "2i", 0.1544, 0.2055, 0.074], ["Ge", "2i", 0.2813, 0.3894, 0.111], ["C", "2i", 0.0949, 0.7198, 0.8314], ["C", "2i", 0.0907, 0.221, 0.8036], ["C", "2i", 0.1238, 0.2129, 0.6617], ["C", "2i", 0.1545, 0.5869, 0.7819], ["C", "2i", 0.1808, 0.9819, 0.3455], ["C", "2i", 0.201, 0.8046, 0.8154], ["C", "2i", 0.2103, 0.1828, 0.8575], ["C", "2i", 0.2136, 0.9931, 0.1987], ["C", "2i", 0.2132, 0.8468, 0.4322], ["C", "2i", 0.2817, 0.8658, 0.1399], ["C", "2i", 0.2797, 0.7206, 0.3725], ["C", "2i", 0.2779, 0.1673, 0.572], ["C", "2i", 0.3144, 0.7304, 0.2264], ["C", "2i", 0.3161, 0.5393, 0.7175], ["C", "2i", 0.3623, 0.757, 0.7517], ["C", "2i", 0.3644, 0.1354, 0.7666], ["C", "2i", 0.3979, 0.1285, 0.6244], ["C", "2i", 0.4199, 0.6248, 0.7023], ["H", "2i", 0.0301, 0.7421, 0.128], ["H", "2i", 0.0292, 0.2422, 0.6221], ["H", "2i", 0.0754, 0.5185, 0.7925], ["H", "2i", 0.1273, 0.079, 0.3944], ["H", "2i", 0.1589, 0.9094, 0.8509], ["H", "2i", 0.1872, 0.8398, 0.5458], ["H", "2i", 0.2201, 0.3823, 0.275], ["H", "2i", 0.2382, 0.5491, 0.0408], ["H", "2i", 0.3089, 0.8709, 0.0261], ["H", "2i", 0.3045, 0.6155, 0.4404], ["H", "2i", 0.3045, 0.1619, 0.4611], ["H", "2i", 0.3601, 0.4357, 0.6797], ["H", "2i", 0.3677, 0.6324, 0.1794], ["H", "2i", 0.4428, 0.8242, 0.7399], ["H", "2i", 0.4602, 0.1057, 0.8047], ["H", "2i", 0.4598, 0.3485, 0.0589], ["H", "2i", 0.4541, 0.4103, 0.3487], ["H", "2i", 0.4818, 0.9057, 0.4459]], "relaxed_in": "r²SCAN+rVV10", "before_relaxation": {"source": "a measured one from the Crystallography Open Database", "space_group": "P-1", "cell": {"a": 9.793, "b": 9.8, "c": 10.422, "alpha": 74, "beta": 65.48, "gamma": 73.43}, "sites": [["Sn", "2i", 0.1505, 0.204, 0.0793], ["Ge", "2i", 0.2778, 0.381, 0.1148], ["C", "2i", 0.092, 0.7212, 0.8295], ["C", "2i", 0.0942, 0.2203, 0.8047], ["C", "2i", 0.131, 0.2116, 0.6619], ["C", "2i", 0.1533, 0.5882, 0.7805], ["C", "2i", 0.1801, 0.98, 0.3446], ["C", "2i", 0.1935, 0.804, 0.8154], ["C", "2i", 0.2097, 0.1845, 0.8613], ["C", "2i", 0.2098, 0.9953, 0.1987], ["C", "2i", 0.2128, 0.8464, 0.4272], ["C", "2i", 0.2742, 0.8709, 0.1379], ["C", "2i", 0.2758, 0.7243, 0.3648], ["C", "2i", 0.2813, 0.1687, 0.5765], ["C", "2i", 0.3078, 0.736, 0.2196], ["C", "2i", 0.3098, 0.5418, 0.7181], ["C", "2i", 0.3516, 0.7573, 0.754], ["C", "2i", 0.3608, 0.1406, 0.7743], ["C", "2i", 0.3972, 0.133, 0.6312], ["C", "2i", 0.4091, 0.6258, 0.7047], ["H", "2i", 0.0092, 0.7495, 0.1366], ["H", "2i", 0.0525, 0.2353, 0.6239], ["H", "2i", 0.0861, 0.5294, 0.7905], ["H", "2i", 0.1363, 0.0633, 0.3885], ["H", "2i", 0.1545, 0.8938, 0.8481], ["H", "2i", 0.1919, 0.839, 0.5262], ["H", "2i", 0.2241, 0.3821, 0.277], ["H", "2i", 0.2315, 0.5354, 0.0359], ["H", "2i", 0.2957, 0.8781, 0.0388], ["H", "2i", 0.2973, 0.6325, 0.4211], ["H", "2i", 0.306, 0.1634, 0.4795], ["H", "2i", 0.3491, 0.4524, 0.6844], ["H", "2i", 0.3523, 0.6524, 0.1762], ["H", "2i", 0.4195, 0.8144, 0.7457], ["H", "2i", 0.4397, 0.1156, 0.8121], ["H", "2i", 0.4541, 0.3319, 0.0529], ["H", "2i", 0.4835, 0.4061, 0.3381], ["H", "2i", 0.4995, 0.8963, 0.4283]]}}, "measured": ["Measured at 123 K: a = 9.793 Å, b = 9.800 Å, c = 10.422 Å, α = 74.00°, β = 65.48° and γ = 73.43° (Inorganic Chemistry, 2009; COD 4302585). The relaxed volume is 5.0% smaller. In the measured cell, the relaxed fractional coordinates put every atom but H within 0.11 Å of its measured place, and every H within 0.26 Å. A measured place of H is often rough, above all where it was found with X-rays, which hardly see H and put it too near the atom that it is bonded to."], "notes_on_the_results": {"notes": ["DFT reaches this structure both by itself and after a learned potential has taken the relaxation's first steps. No distortion of lower symmetry was looked for, except any that an order of spins or orbitals brings, so the crystal may be unstable against one.", "The strongest bonds, judged by their lengths, form separate SnGeC₁₈H₁₈ groups, and the shortest contact between those is H–H at 2.28 Å. Between atoms other than H it is C–C at 3.49 Å.", "The formation energy is relative to grey Sn, diamond Ge, graphite and H₂ molecules.", "No moments survive from a start with parallel spins.", "The band gap is indirect, from a point near k = (0.2, 0.45, 0.08) to a point near k = (0.11, 0.04, 0.03). At their nearest, the two edges' k-points lie 0.27 Å⁻¹ apart. The least direct gap lies at Γ. Here k is in the reciprocal axes of the conventional cell."]}, "run_times": {"relaxation_and_ground_state": ["The learned potential PET-MAD, first guess at the structure, which DFT may not use (76 atoms): 31 s on 4 vCPUs (Intel Xeon).", "r²SCAN+rVV10 single point, 3 runs (76 atoms): from 5 s (8 k-points) to 30 s (12 k-points, spin-polarised) on 16 vCPUs, summing to 63 s.", "r²SCAN+rVV10 relaxation, 5 runs (76 atoms): from 18 s (48 k-points, 2 steps) to 51 s (12 k-points, 11 steps) on 16 vCPUs, summing to 2.7 min.", "r²SCAN+rVV10 single point with band energies, 3 runs (76 atoms, 12 k-points): from 11 s (bands at 30 k-points) to 83 s (bands at 69 k-points) on 16 vCPUs, summing to 1.9 min.", "r²SCAN+rVV10+SOC single point with band energies (76 atoms, 8 k-points, bands at 16 k-points): 23 s on 16 vCPUs (AMD EPYC).", "Together these used 98 vCPU-minutes."]}}